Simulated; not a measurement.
{"formula": "(NH4)2TiF6", "space_group": "P-3m1", "property": "refractive index and optical absorption", "method": {"name": "r²SCAN+rVV10 by independent particles, moved to HSE06's gap, without excitons, local fields, phonons or spin–orbit coupling", "program": "dft", "known_error": "In our tests on three crystals of molecules or rare-gas atoms the refractive index was 6 to 9% too high, partly because their relaxed cells are denser than the measured ones."}, "notes": ["The onsets rest on HSE06's gap, which is too narrow in such crystals, and leave out excitons, which lower a real edge and so take back much of that error, or reverse it. In our two tests, that gap lay 0.3 and 0.4 eV above the measured edge of absorption.", "Coordinates of k are in the reciprocal axes of the conventional cell.", "The remaining notes are on the crystal's structure and ground state.", "In a crystal of molecules, the gap in r²SCAN+rVV10 was typically 35 to 45% narrower than by G₀W₀ in our tests."], "values": {"refractive_index_at_long_wavelengths": 1.55, "electronic_permittivity": 2.39, "refractive_index_at_589_nm": 1.56, "refractive_index_at_589_nm_by_polarisation": {"across c": 1.57, "along c": 1.54}, "birefringence_at_long_wavelengths": 0.023, "birefringence_at_589_nm": 0.024, "abbe_number": 58, "onset_of_direct_absorption_at_1_per_μm_eV": 7.18, "onset_above_band_gap_eV": 0.03, "onset_of_direct_absorption_at_10_per_μm_eV": 7.25, "direct_absorption_at_589_nm_per_μm": 0, "efficiency_of_an_ideal_solar_cell_0.5_μm_thick_by_direct_absorption_percent": 0.0}, "structure": {"cell": {"a": 5.73, "c": 4.751}, "sites": [["N", "2d", "1/3", "2/3", 0.2452], ["H", "2d", "1/3", "2/3", 0.0296], ["H", "6i", 0.4308, 0.5692, 0.3122], ["Ti", "1a", 0, 0, 0], ["F", "6i", 0.1561, 0.8439, 0.7763]], "relaxed_in": "r²SCAN+rVV10", "starting_structure": "a calculated one from the Materials Project"}, "ground_state": {"method": "r²SCAN+rVV10", "program": "dft", "energy_above_hull_meV_per_atom": 15, "magnetic_order": "none"}, "notes_on_the_results": {"notes": ["Every transition is moved up by 1.67 eV, which makes the least direct gap 7.18 eV, as in HSE06. The band gap in HSE06 is 7.14 eV, and without phonons nothing is absorbed between the two.", "The transition across r²SCAN+rVV10's least direct gap, at a point near k = (0, 0.43, 0.36), is forbidden or nearly so: its Kane energy 2|p|²/m is under 0.01 eV. The first transition at that point whose mean Kane energy is 1 eV or more lies 3.04 eV higher. But absorption is strong just above that gap, so the transition across the least direct gap doesn't describe the edge.", "The polarisations' onsets lie close together: their spread, from where one reaches 1 per μm to where all do, is 0.02 eV.", "Up to 14 eV, the mean ε₂, smoothed by 0.1 eV, has 5 peaks, of which the lowest in energy and the most prominent are 4.7 at 7.9 eV, 1.0 at 8.6 eV, 4.2 at 10.4 eV and 4.1 at 11.3 eV.", "The remaining notes are on the crystal's structure and ground state.", "The crystal lies 15 meV per atom above another structure of this formula, a measured one (COD 2107203) in space group P-3m1 too but with its atoms arranged differently."]}, "run_times": {"this_property": ["HSE06 single point with band energies (17 atoms, 48 k-points, bands at 2 k-points): 20 s on 16 vCPUs (Intel Xeon).", "r²SCAN+rVV10 single point with independent-particle optics (17 atoms, 150 k-points, 80 bands, k·p interpolation between the k-points): 26 s on 4 vCPUs (Intel Xeon).", "r²SCAN+rVV10 single point with independent-particle optics (17 atoms, 150 k-points, 1 k-point for the optics, 33 empty bands): 15 s on 4 vCPUs (Intel Xeon).", "Together these used 8.1 vCPU-minutes."]}}